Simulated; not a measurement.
{"formula": "Ca2Ni2Si", "space_group": "Fdd2", "property": "Bader charges", "method": {"name": "r²SCAN, with Bader's analysis of the density", "program": "our DFT code", "known_error": "In our tests on over 100 crystals, our DFT code's and VASP's mean charges of an element differed by 0.01 e in the median, and by about 0.3 e at most, in perchlorates, where our DFT code's match a calculation with all the electrons."}, "notes": ["A Bader charge is not an oxidation state: in a salt it's usually smaller, and in an alloy it also counts how the atoms share the space.", "Our own script averages the atoms' charges, and gives any maximum of the density on a bond between two like atoms of a non-metal or metalloid to those atoms.", "Electrons between the atoms, as in an electride, count as an atom's unless the density has a maximum there."], "structure": {"cell": {"a": 9.281, "b": 14.508, "c": 5.521}, "sites": [["Ca", "16b", 0.0827, 0.202, 0], ["Ni", "16b", 0.0944, 0.1278, 0.4909], ["Si", "8a", 0, 0, 0.2862]], "relaxed_in": "r²SCAN", "starting_structure": "a calculated one, made by putting other elements into a structure from the Materials Project or the Crystallography Open Database and relaxing it with the learned potential PET-OMat"}, "values": {"mean_charges_e": {"Ca": 1.3, "Ni": -0.97, "Si": -0.66}, "mean_basin_volumes_Å3": {"Ca": 14.2, "Ni": 20.8, "Si": 23.0}}, "ground_state": {"method": "r²SCAN", "program": "our DFT code", "energy_above_hull_meV_per_atom": 12, "magnetic_order": "none"}, "run_times": {"this_property": ["Our DFT code, r²SCAN single point with Bader charges (10 atoms, 480 k-points): 51 s on 4 vCPUs (AMD EPYC)."]}}